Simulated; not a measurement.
{"formula": "BaYF5", "space_group": "P4/mmm", "property": "band gap", "method": {"name": "HSE06, without phonons or spin–orbit coupling, but for the values that name the coupling", "program": "dft"}, "structure": {"cell": {"a": 3.859, "c": 6.629}, "sites": [["Ba", "1a", 0, 0, 0], ["Y", "1d", 0.5, 0.5, 0.5], ["F", "1c", 0.5, 0.5, 0], ["F", "4i", 0, 0.5, 0.3132]], "relaxed_in": "r²SCAN", "starting_structure": "a calculated one from the Alexandria database"}, "values": {"band_gap_eV": 8.76, "gap_type": "direct", "valence_top_at": "Γ", "conduction_bottom_at": "Γ", "least_direct_gap_eV": 8.76, "band_gap_with_spin_orbit_eV": 8.76}, "ground_state": {"method": "r²SCAN", "program": "dft", "energy_above_hull_meV_per_atom": 31, "band_gap_eV": 7.38, "magnetic_order": "none"}, "notes_on_the_results": {"notes": ["Spin–orbit coupling doesn't change the gap in r²SCAN on this structure, and so is taken not to change HSE06's.", "The remaining notes are on the crystal's structure and ground state.", "Another structure of this formula, one from the Materials Project in space group C2/c, lies 23 meV per atom below the crystal."], "on_the_method": {"known_error": "In our tests on 19 halides to which it gave over 6 eV, HSE06 was 2 eV narrower than the measured gap on average."}}, "run_times": {"this_property": ["HSE06 single point with band energies (7 atoms, 75 k-points, bands at 5 k-points): 9 s on 16 vCPUs (AMD EPYC).", "r²SCAN+SOC single point with band energies (7 atoms, 100 k-points, with a search for the band edges over many further k-points): 5 s on 16 vCPUs (AMD EPYC).", "Together these used 3.7 vCPU-minutes.", "Of these, the runs added for a study of the band edges with spin–orbit coupling (methods run: r²SCAN+SOC) used 80 vCPU-seconds.", "A calculation may also rest on runs that weren't added for it."]}}